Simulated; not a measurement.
{"formula": "Cs3NaAg2F9", "space_group": "P-3m1", "property": "a calculation that gave no result", "of": {"calculation": "a fit to the energies of spin orders", "settings": {"transition": "Néel"}}, "method": {"name": "a fit to the energies of spin orders, for the crystal as relaxed in r²SCAN", "program": "The DFT code for the ground state"}, "notes": ["The remaining notes are on the crystal's structure and ground state.", "r²SCAN can choose the wrong magnetic order, or give one to a crystal that really has none."], "caution": "Some of these results are doubtful; see the notes after them.", "structure": {"cell": {"a": 6.242, "c": 7.651}, "sites": [["Cs", "1a", 0, 0, 0], ["Cs", "2d", "1/3", "2/3", 0.3447], ["Na", "1b", 0, 0, 0.5], ["Ag", "2d", "1/3", "2/3", 0.8397], ["F", "3e", 0.5, 0, 0], ["F", "6i", 0.1725, 0.8275, 0.6806]], "relaxed_in": "r²SCAN", "starting_structure": "a calculated one from the Alexandria database"}, "ground_state": {"method": "r²SCAN", "program": "dft", "energy_above_hull_meV_per_atom": 16, "magnetic_order": "antiferromagnetic"}, "notes_on_the_results": {"notes": ["Those differ slightly, which adds to the error of any difference between the runs, and can by itself fail a check.", "The calculation in r²SCAN gave no ordering temperature. The couplings were to be fitted to the energies of collinear orders. 12 runs were made, in cells of up to 30 atoms, of which 8 are left out, for moments that changed their sizes or directions. The k-meshes have 36 to 100 points. The order's distortion, which is averaged out of the structure, is left out of these runs too. It lowers the calculated order, so the model can understate that order's stability and its ordering temperature. That leaves too few to fix the couplings, so there are no values. Spins that turn over or change size with their order don't follow a Heisenberg model.", "The remaining notes are on the crystal's structure and ground state.", "In its magnetic order, a distortion strains the crystal by up to 1.6% and shifts atoms by up to 0.06 Å, which is averaged out in the structure that is given.", "Without a U, the gap in r²SCAN of a compound with moments on an open d shell can be several times too narrow."]}, "run_times": {"this_calculation": ["r²SCAN single point, 16 runs (30 atoms, spin-polarised): from 13 s (50 k-points) to 46 s (45 k-points) on 16 vCPUs (Intel Xeon), summing to 5.5 min.", "r²SCAN single point, 4 runs (15 atoms, 100 k-points, spin-polarised): 27 to 41 s each on 4 vCPUs (Intel Xeon), summing to 2.3 min.", "r²SCAN single point (30 atoms, 36 k-points, spin-polarised): 2.5 min on 16 vCPUs (Intel Xeon).", "Together these used 2.3 vCPU-hours."]}}